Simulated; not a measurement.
{"formula": "Fe3Pd4", "space_group": "C2/m", "property": "surface energy and work function", "of": {"face": "(3 1 -1)", "termination": "Fe3Pd4, with Fe3Pd4 at 2.19 Å beneath it as cut"}, "method": {"name": "r²SCAN on a slab", "program": "dft", "known_error": "In our r²SCAN tests on four faces of Fe and Ni, work functions were 0.25 to 1.0 eV too low, and Fe's mean surface energy matched measurement; other magnets' are untested."}, "notes": ["The slab was started in the crystal's magnetic order, and no other was tried at the face.", "The surface stress is rough: in our test on one face of a metal, it went from 0.8 to 1.9 N/m with the mesh and the thickness.", "The moments are sizes, for each element's outermost atoms, however deep those lie. Each is within a sphere whose radius is about 0.4 of its atom's shortest bond, so a change in that bond at the face changes the value by that alone.", "The slab is bare and stoichiometric. A learned potential (PET-OMat) chose its cut and starting positions, from which r²SCAN relaxed it. A reconstruction may have been missed, and no other thickness was tried.", "The remaining notes are on the crystal's structure and ground state.", "r²SCAN puts the magnetic metals Cr, Fe and Co too low in energy beside many of their compounds, so one that has been made can seem unstable, most of all where that element is among its competing phases.", "r²SCAN can give a metal moments that are too large, or that the real one lacks, and can choose the wrong order."], "values": {"surface_energy_J_per_m2": 1.65, "work_function_eV": 4.68, "tensile_surface_stress_averaged_over_directions_N_per_m": 1.8, "outer_atoms_move_out_from_slab_middle_A": {"Pd": 0.01, "Fe": {"least": -0.16, "greatest": -0.04}}, "moment_within_spheres_of_topmost_atoms_μB": {"Pd": 0.28, "Fe": 3.38}, "their_moment_within_spheres_in_the_crystal_μB": {"Pd": 0.3, "Fe": 3.26}}, "structure": {"cell": {"a": 8.71, "b": 3.814, "c": 5.893, "beta": 94.54}, "sites": [["Fe", "2a", 0, 0, 0], ["Fe", "4i", 0.2748, 0, 0.857], ["Pd", "4i", 0.1456, 0, 0.4151], ["Pd", "4i", 0.4346, 0, 0.2645]], "relaxed_in": "r²SCAN", "starting_structure": "a calculated one from the Alexandria database", "slab": {"atoms": 35, "thickness_A": 11.0, "surface_cell": {"a": 7.19, "b": 7.02, "gamma": 118.2}}}, "ground_state": {"method": "r²SCAN", "program": "dft", "energy_above_hull_meV_per_atom": 34, "magnetic_order": "ferromagnetic"}, "notes_on_the_results": {"notes": ["The cut breaks 18.0 Fe–Pd (2.56 to 2.70 Å), 18.0 Pd–Pd (2.73 to 2.81 Å) and 11.2 Fe–Fe (2.60 to 2.82 Å) bonds per nm², for the two new faces together."]}, "run_times": {"this_property": ["The learned potential PET-OMat, first guess at the structure, which DFT may not use (7 atoms): 12 s on 4 vCPUs (AMD EPYC).", "The learned potential PET-OMat, screening and relaxations of candidate slabs, 3 runs (at most 96 atoms): from 43 s (1 face) to 2.7 min (17 faces) on 16 vCPUs (AMD EPYC), summing to 4.1 min.", "r²SCAN relaxation in a fixed cell (35 atoms, 36 k-points, spin-polarised, cell with vacuum, 6 steps): 8 s on one H100 GPU.", "r²SCAN single point (35 atoms, 64 k-points, spin-polarised, cell with vacuum): 7 s on one H100 GPU.", "r²SCAN single point (7 atoms, 1,920 k-points, spin-polarised): 2.5 min on 4 vCPUs (Intel Xeon 6975P-C).", "r²SCAN relaxation in a fixed cell, 2 runs (spin-polarised, cell with vacuum): 42 s (21 atoms, 70 k-points, 5 steps) and 67 s (14 atoms, 100 k-points, 7 steps) on 16 vCPUs.", "r²SCAN single point, 4 runs (spin-polarised): from 39 s (14 atoms, 225 k-points, cell with vacuum) to 63 s (21 atoms, 150 k-points, cell with vacuum) on 16 vCPUs (AMD EPYC), summing to 3.2 min.", "Together these used 2.6 vCPU-hours and 15 s of an H100.", "These runs were for 3 cuts of its faces together."]}}